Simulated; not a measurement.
{"formula": "WS2", "space_group": "R3m", "property": "point defect", "of": {"defect": "interstitial W"}, "method": {"name": "r²SCAN+rVV10 supercell at one k-point, searched from several starting structures in PBEsol, corrected for its size, and set against HSE06's band edges", "program": "VASP 6.6.1, with our DFT code for the band edges and the permittivity, and pydefect 0.10.1 for the correction", "known_error": "This sort of defect wasn't checked systematically, but donors' levels deeper than 0.1 eV were 0.4 eV from measured ones on average, and anion vacancies' 0.6 eV; formation energies were 0.5 eV off for Schottky and Frenkel pairs, nearly all in halides, and a like calculation of neutral oxygen vacancies was 0.8 eV off."}, "notes": ["Charges from +4 to 0 were calculated, in a supercell of 48 atoms whose images lie 9.6 Å apart. There, at one mean-value k-point, away from Γ, VASP relaxed 16 defect structures with PBEsol, and then, with r²SCAN+rVV10, the best at each charge that the defect held. A relaxation stops, often at its first step in the second functional, once it is predicted to gain under 4 meV more in the first or 8 meV in the second, and that gain is counted. One that runs out of steps may have up to 50 meV left. The size correction (after Kumagai and Oba) uses a static permittivity of 5.5 to 13.4 by axis.", "The remaining notes are on the crystal's structure and ground state.", "The gap in r²SCAN+rVV10 is typically 20 to 30% too narrow, by our tests.", "With spin–orbit coupling a gap in r²SCAN+rVV10 is usually too narrow, so it needn't be nearer the real one than the gap without."], "caution": "Some of these results are doubtful; see the notes after them.", "structure": {"cell": {"a": 3.172, "c": 18.714}, "sites": [["W", "3a", 0, 0, 0], ["S", "3a", 0, 0, 0.2499], ["S", "3a", 0, 0, 0.4168]], "relaxed_in": "r²SCAN+rVV10", "starting_structure": "a measured one from the Crystallography Open Database"}, "values": {"host_band_gap_eV": 1.61, "stable_charges": [2, 1, 0], "further_charges_may_be_stable": true, "transition_levels": [{"charges": "+2/+1", "above_valence_band_eV": 0.34, "below_conduction_band_eV": 1.27}, {"charges": "+1/0", "above_valence_band_eV": 0.89, "below_conduction_band_eV": 0.72}], "formation_energy_with_fermi_level_at_valence_band_top_eV": {"+3": 4.07, "+2": 3.6, "+1": 3.94, "0": 4.83}, "formation_energy_with_fermi_level_in_mid_gap_eV": 4.74, "growth_for_these_energies": {"favours_the_defect": "most", "chemical_potentials_from_elements_at_0_K_eV": {"W": 0.0}, "in_equilibrium_with": ["elemental W"]}, "opposite_growth": {"chemical_potentials_from_elements_at_0_K_eV": {"W": -2.75}, "in_equilibrium_with": ["elemental S"], "adds_to_formation_energy_eV": 2.75}, "unpaired_electrons": {"+2": 0, "+1": 1, "0": 0}, "capture_of_a_carrier": {"charge_before": 0, "captures": "hole", "zero_phonon_line_eV": 0.89, "relaxation_energy_eV": 0.14, "mean_phonon_energy_meV": 28, "huang_rhys_factor": 5.1, "classical_barrier_to_nonradiative_capture_eV": 0.97, "emission_peak_if_radiative_eV": 0.74, "emission_width_at_300_K_eV": 0.21}}, "ground_state": {"method": "r²SCAN+rVV10", "program": "our DFT code", "energy_above_hull_meV_per_atom": 0, "magnetic_order": "none"}, "notes_on_the_results": {"notes": ["Aligned by the mean electrostatic potential, HSE06's valence-band top lies 0.23 eV below r²SCAN+rVV10's, and its conduction-band bottom 0.20 eV above r²SCAN+rVV10's, whose gap is 1.18 eV with the supercell's settings. These values leave out spin–orbit coupling, which narrows the ground state's gap by 0.13 eV. Unless it is said below, a deep level stays put while those edges move, so its depth changes by that edge's shift.", "At a charge of +2, it has 6 S at 2.33 to 2.50 Å. At a charge of +1, with one unpaired electron and 54% of the atoms' spin on one W, it has 6 S at 2.33 to 2.50 Å. At a charge of 0, it has 6 S at 2.32 to 2.51 Å.", "At a charge of 0 the defect can capture a hole from the valence-band top, which frees 0.89 eV. The atoms then move, by 1.9 amu^½ Å in mass-weighted distance, and give 0.14 eV to phonons, so the emission peaks at 0.74 eV. By the forces that set off that motion, the phonons' mean energy is 28 meV, and so the Huang–Rhys factor is 5.1. That makes the band 0.15 eV wide at half its height in the cold, and 0.21 eV at 300 K. The two states' parabolas cross 0.97 eV up, which is the classical barrier to capture without light. Any error in HSE06's gap passes into these energies. Stiff modes rule the phonons' mean energy, so the Huang–Rhys factor is a lower bound. In our tests in GaN, this method's emission peaks were 0.15 to 0.9 eV too low.", "Where W has a partly filled d or f shell, its levels are less sure, since r²SCAN misplaces such a shell. No run was made at a negative charge, since the search stops where PBEsol shows no level of the defect's own for more electrons, so such a state isn't ruled out.", "With the Fermi level at the valence-band top, the formation energy is 5.04 eV at a charge of +4. By these runs that charge is never stable, and in a larger cell the defect may not keep it.", "The size correction reaches 2.2 eV, so the energy at a charge of +3 is less sure. Each charge's spin was chosen in PBEsol, at a k-point that splits degenerate levels, so a higher one may be the true one. Only its likeliest places were calculated, so a lower one may have been missed. Only the nearest neighbours are listed, so longer bonds may be left out."]}, "run_times": {"this_property": ["Our DFT code, r²SCAN single point, 2 runs (3 atoms): 2 s (196 k-points) and 3 s (722 k-points) on 4 vCPUs (AMD EPYC).", "Our DFT code, r²SCAN single point with band energies, 3 runs (3 atoms): from 3 s (196 k-points, bands at 37 k-points) to 4 s (196 k-points, bands at 151 k-points) on 4 vCPUs (AMD EPYC), summing to 10 s.", "Our DFT code, HSE06 single point with band energies (3 atoms, 432 k-points, bands at 2 k-points): 15 s on 16 vCPUs (AMD EPYC).", "Our DFT code, r²SCAN DFPT Γ-point phonons, permittivity and Born charges with their ground state (3 atoms, 338 k-points, further k-points of its own for the field's response): 11 s on 4 vCPUs (AMD EPYC).", "pydefect, finite-size charge corrections, 17 runs: 2 s each on 4 vCPUs (AMD EPYC), summing to 34 s.", "Its runs, timed or not, include those on the perfect crystal, and any on an element, but not those behind its hull of competing phases."]}}